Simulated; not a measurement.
{"formula": "Na2Ca3Br8", "space_group": "C2/m", "property": "effective masses", "method": {"name": "r²SCAN+rVV10 without spin–orbit coupling or phonons, as the bare bands' conductivity masses, averaged over each edge's carriers at 300 K", "program": "The DFT code and BoltzTraP2 26.3.1", "known_error": "We have no test on bands as narrow as its holes', whose masses depend strongly on the functional, and whose real carriers often hop as small polarons, while in our tests the electrons' masses of 12 semiconductors were 8% off HSE06's."}, "notes": ["A carrier's mass is the harmonic mean over directions.", "The distance to the next band is the least at one k-point, among the states within 0.1 eV of the edge.", "The remaining notes are on the crystal's structure and ground state.", "The gap of a halide in r²SCAN+rVV10 is typically 25 to 35% too narrow, by our tests."], "caution": "The crystal's structure or ground state is in some doubt; see the notes after the results.", "structure": {"cell": {"a": 13.383, "b": 8.446, "c": 7.217, "beta": 92.49}, "sites": [["Na", "4i", 0.2825, 0, 0.9769], ["Ca", "2a", 0, 0, 0], ["Ca", "4h", 0, 0.2547, 0.5], ["Br", "4i", 0.1198, 0, 0.3385], ["Br", "4i", 0.3789, 0, 0.6369], ["Br", "8j", 0.126, 0.2319, 0.8375]], "relaxed_in": "r²SCAN+rVV10", "starting_structure": "a calculated one from the Alexandria database"}, "values": {"electron_mass_mₑ": 0.42, "electron_masses_by_direction_mₑ": {"at 7° from c": 0.39, "along b": 0.41, "at 7° from the normal to the bc plane": 0.47}, "electron_density_of_states_mass_mₑ": 0.39, "effective_density_of_conduction_states_at_300_K_per_cm3": 6.2e+18, "conduction_bottom_at": "Γ", "distance_to_the_next_conduction_band_eV": 0.09, "hole_mass_mₑ": 3.3, "hole_masses_by_direction_mₑ": {"at 12° from the normal to the bc plane": 1.5, "along b": 7.8, "at 12° from c": 8.1}, "hole_density_of_states_mass_mₑ": 4.6, "effective_density_of_valence_states_at_300_K_per_cm3": 2.5e+20, "valence_top_at": "Γ", "distance_to_the_next_valence_band_eV": 0.01}, "ground_state": {"method": "r²SCAN+rVV10", "program": "dft", "energy_above_hull_meV_per_atom": 19, "magnetic_order": "none"}, "notes_on_the_results": {"notes": ["The remaining notes are on the crystal's structure and ground state.", "The crystal's relaxation moved far from the starting structure."]}, "run_times": {"this_property": ["r²SCAN+rVV10 single point with band energies, 6 runs (13 atoms, 30 k-points): from 9 s (bands at 39 k-points) to 21 s (bands at 320 k-points) on 16 vCPUs (AMD EPYC), summing to 96 s.", "r²SCAN+rVV10 single point with band energies (13 atoms, 30 k-points, bands at 1 k-point): 10 s on 4 vCPUs (AMD EPYC).", "BoltzTraP2, band interpolation and Boltzmann transport (13 atoms, 9 bands, 597 irreducible k-points): 20 s on 4 vCPUs (AMD EPYC).", "Together these used 28 vCPU-minutes."]}}